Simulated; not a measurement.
{"formula": "Ni5In", "space_group": "Cmmm", "property": "magnetic moments under pressure", "method": {"name": "r²SCAN, from cells of slightly less and more volume with the shape and atoms relaxed, at 0 K", "program": "dft", "known_error": "In our tests of r²SCAN on three strongly magnetic metals, the net moment's fall with pressure was within 12% of the measured one in two of them, but three times too small in YFe₂, and in 29 crystals whose d ln m/d ln V was 1 or more, another meta-GGA found no magnetic order in half, and typically differed by a factor of two in the rest."}, "notes": ["The remaining notes are on the crystal's structure and ground state.", "r²SCAN can give a metal moments that are too large, or that the real one lacks, and can choose the wrong order."], "values": {"log_moment_slope_with_log_volume": 1.6, "hydrostatic_bulk_modulus_GPa": 181}, "structure": {"cell": {"a": 3.658, "b": 10.823, "c": 3.62}, "sites": [["Ni", "2a", 0, 0, 0], ["Ni", "4i", 0, 0.324, 0], ["Ni", "4j", 0, 0.1739, 0.5], ["In", "2c", 0.5, 0, 0.5]], "relaxed_in": "r²SCAN", "starting_structure": "a calculated one from the Alexandria database"}, "ground_state": {"method": "r²SCAN", "program": "dft", "energy_above_hull_meV_per_atom": 72, "magnetic_order": "ferromagnetic"}, "notes_on_the_results": {"notes": ["With 2% less and more volume (steps of 0.02 in ln V), and the shape and atoms relaxed, in the same magnetic order, the pressure changes by +3.80 and −3.45 GPa, which is a bulk modulus of 181 GPa. Each 1% of volume changes a by 0.31%, b by 0.36% and c by 0.33%.", "The integral of the spin density's size, which is 0.54 μB per atom, changes by −3.34% when squeezed and by +3.06% when stretched, so d ln m/d ln V is 1.60. The net moment changes by −0.077 and +0.068 μB per formula unit."]}, "run_times": {"this_property": ["r²SCAN relaxation in a fixed cell, 6 runs (6 atoms, 1,200 k-points, spin-polarised): from 20 s (1 step) to 31 s (3 steps) on 16 vCPUs (Intel Xeon), summing to 2.5 min."]}}